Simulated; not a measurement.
{"formula": "W2Ni3Si", "space_group": "P6_3/mmc", "property": "optical response and colour of a metal", "method": {"name": "r²SCAN", "program": "dft", "known_error": "In our tests on 21 metals, its reflectance near 633 nm missed the measured one by 4 percentage points in the median, but by 19 to 28 in copper, TiN and AuAl₂, and in an earlier test by 38 in VN."}, "notes": ["The spectrum is that of independent particles, without local fields or spin–orbit coupling. The free electrons' damping isn't calculated, but taken as 0.1 eV. The transitions between bands are smeared by 0.1 eV, and their lifetimes, which would smooth peaks and dips, are left out.", "A reflectance is a flat surface's at normal incidence, and the colour is that of its mirror reflection in daylight. They and ε are means over polarisations. The film is free-standing and has that mean ε, and the sunlight is AM1.5G. The sphere is far smaller than the wavelength, and a value for a range is a mean over photon energy.", "These are the figures of the magnetic order that is given, and can change much with that order. The plasma energy and colour can be far off if the moments are false.", "The lowest plasmon is taken as the first energy at which ε₁ rises through zero with an ε₂ under 2, or under 5 if that zero is sharp. The strongest peak of energy loss can lie far higher. Over 8 eV ε₁ often grazes zero, so the plasmon can be many eV wide, and another zero could have counted. Its energy hasn't been tested against measurement."], "caution": "The crystal's structure or ground state is in some doubt; see the notes after the results.", "values": {"unscreened_plasma_energy_of_free_electrons_eV": 2.97, "least_unscreened_plasma_energy_over_polarisations_eV": 2.85, "polarisation_of_plasmon_and_onset": "along c", "lowest_plasmon_eV": 23.3, "interband_onset_eV": null, "reflectance_percent": {"450 nm": 53, "550 nm": 55, "633 nm": 57, "650 nm": 57}, "permittivity_at_633_nm": {"ε1": 2.8, "ε2": 27}, "interband_ε2": {"0.5 eV": 59, "0.75 eV": 55, "1 eV": 50, "1.25 eV": 47, "1.5 eV": 38, "2 eV": 27, "3 eV": 18, "5 eV": 9.4}, "colour_CIELAB": {"L*": 79, "a*": 0, "b*": 3, "C*": 3}, "sunlight_absorbed_by_an_opaque_piece_percent": 40, "daylight_through_a_10_nm_film_percent": 18, "width_of_hyperbolic_range_eV": 0.0, "absorption_of_a_small_sphere_in_water_um2_per_um3": {"400 to 700 nm": 12, "700 to 1350 nm": 3.6}, "mean_interband_ε2_from_800_to_2500_nm": 49}, "structure": {"cell": {"a": 4.722, "c": 7.471}, "sites": [["W", "4f", "1/3", "2/3", 0.0654], ["Ni", "6h", 0.8304, 0.6608, 0.25], ["Si", "2a", 0, 0, 0]], "relaxed_in": "r²SCAN", "starting_structure": "a calculated one from the Materials Project"}, "ground_state": {"method": "r²SCAN", "program": "dft", "energy_above_hull_meV_per_atom": 7, "magnetic_order": "ferromagnetic", "kind_of_order_is_decided_in_this_method": false}, "notes_on_the_results": {"notes": ["The free electrons' plasma energy is 2.97 eV (2.8 across c and 3.2 along c). The plasmon is given for light polarised along c, where the crystal conducts best. That polarisation's ε₁ first rises through zero at 0.40 eV, but with an ε₂ of 91 that is too damped to count as a plasmon. The lowest zero that is sharp, or has little loss, is the plasmon at 23.30 eV.", "For light polarised along c, the ε₂ of the transitions between bands is already over 1 at 0.3 eV, the lowest energy that is looked at, so no onset is given. A clear window, in which it stays under 1 just above the plasmon, is looked for only where the plasmon lies under 5 eV.", "At 633 nm, depending on the polarisation, it reflects 58% across c and 55% along c, a contrast of 3 points.", "The absorption of a small sphere of it in water has no strong, clear peak between 0.5 and 5 eV, but rises to 56 μm² per μm³ by 5 eV. The sphere's plasmon needs ε₁ near −3.5 and a small ε₂.", "From 2.47 eV to 3.27 eV, ε₁ is negative for one polarisation and positive for another, and that is the widest of several such stretches. But to count as hyperbolic it has to be larger in size than ε₂ in both, and no such range is 0.05 eV wide. Within that stretch it comes nearest at 3.12 eV, where ε is 1.8 + 17i across c and −1.7 + 17i along c.", "The remaining notes are on the crystal's structure and ground state.", "The crystal lies 7 meV per atom above another structure of this formula, one from our own calculations in space group R-3m.", "The magnetic order is undecided, since the lowest states are too close to rank with confidence. DFT often gives a metal weak moments that the real one lacks, so this one's may not be real."]}, "run_times": {"this_property": ["r²SCAN single point with independent-particle optics (12 atoms, 968 k-points, 187 bands, k·p interpolation between the k-points, spin-polarised): 97 s on 16 vCPUs (AMD EPYC)."]}}